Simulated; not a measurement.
{"material": "Two layers of PtSe₂, antiparallel, at +4% biaxial strain", "series": ["Two layers of PtSe₂, antiparallel: the biaxial strain changes"], "method": "Plane-wave PAW DFT in VASP, with static nuclei and a dipole correction, for a free-standing stack. It's relaxed in r²SCAN+rVV10 at 400 eV and 12×12 k-points, and again in each of rev-vdW-DF2, optB86b-vdW and LDA, on that method's own lattice. The lattice is the lone layer's, with the stated strain (positive is tensile). HSE06-D3(BJ) gives single points on the r²SCAN+rVV10 structures, at 350 eV and 9×9 k-points. Levels are generalised Kohn–Sham ones, on the mesh and the lines of symmetry, or for HSE06 on its mesh and at the main method's edges and valleys. Spin–orbit coupling is left out unless it's named, and starts with spin were tried in r²SCAN+rVV10. Each layer's type of structure is assumed, and it may never have been made in that form. The whole upper layer is shifted along the cell's long diagonal, and at each shift only its mean place in the plane is held. Each stacking keeps its symmetry, which in the hollows is threefold. Barriers and stresses are read from a Fourier series through those energies and slopes. Real bilayers switch by moving their walls, so the barrier gives no coercive field. The FFT grids are set by hand, so that compared runs share them, and VASP warns wherever one is under its accurate size.", "definitions": "In the eclipsed stacking the facing anions lie over each other, and the hollow ones are a third and two thirds of the cell's long diagonal from it. A stacking's letters are its planes' sites from the bottom, with capitals for the anions and a space between layers. Two layers are parallel if the sites run the same way from the first plane of each to its second. The binding energy is against the layers alone on the same lattice, per area of one interface, and a spacing is between the facing planes of atoms. The potential's step is the electrostatic potential in the vacuum above less that below, and so is positive where the dipole points up. An electron's vacuum level is that much higher below than above. The polarisation is the dipole per area, which is ε₀ times the step. The moved electrons are those that cross the middle of a gap as the layers are put together.", "known_errors": ["Against measurements, r²SCAN+rVV10's mean absolute error, as a share of their mean, is 16% for the steps of BN's and four dichalcogenides' parallel stacks of 2 to 6 layers (chiefly Wang et al., arXiv:2108.07659, and Cao et al., arXiv:2407.20303; 14 values, mostly too low; 18% in changes between like cases, with 13 of 16 the right way; mark met); 2.8% for a BN bilayer's steps up to 1.7 GPa (arXiv:2609.30491; 5 values, mostly too high; 13% in changes between like cases, with 10 of 10 the right way; mark met); 6% for the splittings at K between the layers of WSe₂ (2 values; 36% in changes between like cases, with 1 of 1 the right way; mark met); 7% for bilayers' shear modes (10 values, mostly too low; 29% in changes between like cases, with 4 of 4 the right way; mark met); 6% for their breathing modes (7 values, mostly too low; 48% in changes between like cases, with 5 of 5 the right way; mark met); 51% for a shear wall's width in WS₂ (Weston et al., arXiv:1911.12664, who don't define it; 1 value, too high; mark missed); 0.3% for hexagonal layers' lattice constants, against their bulk crystals' (11 values, mostly too high; 2.2% in changes between like cases, with 53 of 53 the right way; mark met); 1.6% for the distances between layers' middles, against their bulk crystals' (13 values, mostly too high; 3.4% in changes between like cases, with 67 of 67 the right way; mark met). The marks are our own, and were set beforehand.", "Barriers and binding energies weren't checked against measurements. In an early sample of these bilayers, the bridge's energy differs from the RPA's by 6% (40 cases, and 30% at worst) in r²SCAN+rVV10, and by 77% (40 cases, mostly above, and 124% at worst) in HSE06-D3(BJ). Neither the RPA nor HSE06-D3(BJ) has its own spacings, on which that energy depends steeply.", "The LDA has no long-range dispersion. Its binding energies in an early sample of bilayers differ from r²SCAN+rVV10's by 34% (144 cases, mostly below, and 50% at worst).", "In an early sample, Quantum ESPRESSO differs from VASP by 7% (47 cases, mostly below, and at worst −9.9 against +1.9 mV) in the step, and 11% (56 cases, mostly below, and 18% at worst) in the bridge's energy. Each such percentage is the sum of the differences' sizes over the sum of the values'. A later case can differ by more than the sample's worst.", "A Janus layer's own step differs between the codes through Quantum ESPRESSO's potentials, which were made for PBE. In one MoSSe layer its step is 11% under VASP's with PseudoDojo's and 5% over with SG15's, while harder potentials move VASP's by under 2%.", "Band edges and gaps weren't checked against measurements. These methods' gaps, HSE06's included, are usually under a free layer's quasiparticle gap."], "layers_from_the_bottom": [{"layer": "PtSe₂", "structure": "octahedral (T)", "r²SCAN+rVV10": {"own_lattice_constant_A": 3.687, "strain_percent": 4.0, "size_of_its_own_step_V": 0.0}}], "symmetry": "The two hollow stackings are each other's mirror images, with the same energy and opposite dipoles. So only the first is listed, and the bridge and the eclipsed stacking have no vertical dipole.", "lattice_constant_A": {"r²SCAN+rVV10": 3.835, "rev-vdW-DF2": 3.861, "optB86b-vdW": 3.858, "LDA": 3.826}, "binding_energy_in_the_lower_hollow_meV_per_A2": {"r²SCAN+rVV10": 21.37, "LDA": 19.66}, "stackings": {"first hollow": {"sites": "AbC AcB", "spacing_A": {"r²SCAN+rVV10": 2.83, "rev-vdW-DF2": 2.677, "optB86b-vdW": 2.679, "LDA": 2.539}, "potential's_step_mV": {"r²SCAN+rVV10": 82.6, "rev-vdW-DF2": 79.0, "optB86b-vdW": 78.7, "LDA": 95.5, "HSE06-D3(BJ)": 90.5}, "upward_force_left_on_the_upper_layer_eV_per_A_per_cell": {"HSE06-D3(BJ)": -0.178}, "electrons_moved_up_1e12_per_cm2": {"r²SCAN+rVV10": [-3.25]}, "rise_of_the_mean_potential_at_the_atoms_between_the_layers_mV": {"r²SCAN+rVV10": 71.1, "rev-vdW-DF2": 64.1, "rev-vdW-DF2 with spin–orbit coupling": 68.4, "optB86b-vdW": 64.5, "LDA": 80.0, "HSE06": 80.5}, "shear_mode_of_rigid_layers_per_cm": {"r²SCAN+rVV10": 17.5, "optB86b-vdW": 18.5, "LDA": 19.8}, "breathing_mode_of_rigid_layers_per_cm": {"r²SCAN+rVV10": 28.0, "rev-vdW-DF2": 30.9, "optB86b-vdW": 30.8, "LDA": 35.4}, "gap_eV": {"r²SCAN+rVV10": 0.593, "LDA": 0.263, "HSE06": 0.896}, "valence_and_conduction_edges_against_the_vacuum_above_eV": {"r²SCAN+rVV10": [-5.348, -4.755], "LDA": [-5.139, -4.876], "HSE06": [-5.47, -4.574]}, "their_places": {"r²SCAN+rVV10": ["0.21 of the way from Γ to K, with 52% and 48% on the layers from the bottom", "0.50 of the way from Γ to M, with 46% and 54% on the layers from the bottom"], "rev-vdW-DF2 with spin–orbit coupling": ["0.21 of the way from Γ to K, with 52% and 48% on the layers from the bottom", "0.50 of the way from Γ to M, with 45% and 55% on the layers from the bottom"], "HSE06": ["0.21 of the way from Γ to K, with 52% and 48% on the layers from the bottom", "0.50 of the way from Γ to M, with 46% and 54% on the layers from the bottom"]}}, "bridge": {"sites": "midway between the hollows", "energy_over_the_first_hollow_meV_per_cell": {"r²SCAN+rVV10": 31.25, "LDA": 39.59, "HSE06-D3(BJ)": 50.19}, "spacing_A": {"r²SCAN+rVV10": 2.97, "LDA": 2.67}, "upward_force_left_on_the_upper_layer_eV_per_A_per_cell": {"HSE06-D3(BJ)": -0.162}}, "eclipsed": {"sites": "AbC CbA", "energy_over_the_first_hollow_meV_per_cell": {"r²SCAN+rVV10": 142.36, "LDA": 181.53, "HSE06-D3(BJ)": 255.8}, "spacing_A": {"r²SCAN+rVV10": 3.813, "rev-vdW-DF2": 3.697, "optB86b-vdW": 3.693, "LDA": 3.64}, "upward_force_left_on_the_upper_layer_eV_per_A_per_cell": {"HSE06-D3(BJ)": -0.107}}}, "sliding_between_the_hollows": {"change_in_the_step_from_the_first_to_the_second_mV": {"r²SCAN+rVV10": -165.2, "rev-vdW-DF2": -157.9, "optB86b-vdW": -157.4, "LDA": -191.0, "HSE06-D3(BJ)": -181.1}, "half_the_change_in_polarisation_pC_per_m": {"r²SCAN+rVV10": 0.731, "rev-vdW-DF2": 0.699, "optB86b-vdW": 0.697, "LDA": 0.846, "HSE06-D3(BJ)": 0.802}, "methods_agree_on_that_change's_sign": "yes", "barrier_from_the_lower_hollow_meV_per_cell": {"r²SCAN+rVV10": 31.25, "LDA": 39.59}, "barrier_from_the_lower_hollow_meV_per_A2": {"r²SCAN+rVV10": 2.454, "LDA": 3.123}, "largest_shear_stress_out_of_the_lower_hollow_MPa": {"r²SCAN+rVV10": 560.0, "LDA": 711.0}}, "lone_wall_between_opposite_domains": {"model": "These are worked out from each method's sliding curve and the layer's stiffness, by the continuum Frenkel–Kontorova model of two flat sheets that share the strain, and not from a cell with a wall in it. A shear wall runs along the slip, and a tensile one across it. The width is the slip over its steepest gradient.", "layer's_C11_and_C12_N_per_m": {"r²SCAN+rVV10": [71.5, 12.3], "rev-vdW-DF2": [63.4, 10.7], "optB86b-vdW": [63.9, 11.0], "LDA": [67.8, 10.8]}, "shear_wall's_energy_eV_per_nm": {"r²SCAN+rVV10": 0.992, "optB86b-vdW": 0.992, "LDA": 1.084}, "shear_wall's_width_nm": {"r²SCAN+rVV10": 3.04, "optB86b-vdW": 2.74, "LDA": 2.64}, "tensile_wall's_energy_eV_per_nm": {"r²SCAN+rVV10": 1.543, "optB86b-vdW": 1.541, "LDA": 1.673}, "tensile_wall's_width_nm": {"r²SCAN+rVV10": 4.72, "optB86b-vdW": 4.26, "LDA": 4.07}}, "r²SCAN+rVV10_along_the_long_diagonal": {"shift_from_the_eclipsed_stacking_A": [0.0, 1.107, 2.214, 2.767, 3.321], "energy_meV_per_cell": [142.36, 97.6, 0.0, 17.82, 31.25], "spacing_A": [3.813, 3.402, 2.83, 2.908, 2.97], "potential's_step_mV": [0.0, 13.6, 82.6, 55.3, 0.0]}, "r²SCAN+rVV10_structure_in_the_first_hollow": {"cell_A": [[3.3209, -1.9173, 0.0], [3.3209, 1.9173, 0.0], [0.0, 0.0, 23.0]], "fractional_positions": {"Se": "0.0000 0.0000 0.3299; 0.6667 0.6667 0.4384; 0.0000 0.0000 0.5615; 0.3333 0.3333 0.6702", "Pt": "0.3333 0.3333 0.3843; 0.6667 0.6667 0.6158"}}, "run_times": ["r²SCAN+rVV10 relaxation in VASP, 8 runs (3 to 6 atoms): 47 to 425 s each on 8 vCPUs (AMD EPYC, Intel Xeon).", "r²SCAN+rVV10 relaxation in VASP, 4 runs (6 atoms): 501 to 576 s each on 16 vCPUs (AMD EPYC, Intel Xeon).", "r²SCAN+rVV10 single point and bands in VASP (6 atoms): 250 s on 16 vCPUs (AMD EPYC).", "r²SCAN+rVV10 single points in VASP (6 atoms): 691 s on 8 vCPUs (AMD EPYC).", "rev-vdW-DF2 relaxation in VASP, 10 runs (3 to 6 atoms): 35 to 524 s each on 8 vCPUs (AMD EPYC, Intel Xeon).", "rev-vdW-DF2 single point and bands in VASP (6 atoms): 105 s on 16 vCPUs (AMD EPYC).", "rev-vdW-DF2 single point and bands with spin–orbit coupling in VASP (6 atoms): 255 s on 32 vCPUs (AMD EPYC).", "rev-vdW-DF2 single points in VASP (6 atoms): 370 s on 8 vCPUs (AMD EPYC).", "optB86b-vdW relaxation in VASP, 10 runs (3 to 6 atoms): 55 to 511 s each on 8 vCPUs (AMD EPYC, Intel Xeon).", "optB86b-vdW single point and bands in VASP (6 atoms): 215 s on 16 vCPUs (AMD EPYC).", "optB86b-vdW single points in VASP (6 atoms): 332 s on 8 vCPUs (AMD EPYC).", "LDA relaxation in VASP, 10 runs (3 to 6 atoms): 24 to 534 s each on 8 vCPUs (AMD EPYC, Intel Xeon).", "LDA single point and bands in VASP (6 atoms): 52 s on 16 vCPUs (AMD EPYC).", "LDA single points in VASP (6 atoms): 310 s on 8 vCPUs (AMD EPYC).", "HSE06-D3(BJ) single point in VASP, 3 runs (6 atoms): 416 to 889 s each on 32 vCPUs (AMD EPYC).", "r²SCAN+rVV10 single points with spin in VASP (6 atoms): 401 s on 8 vCPUs (Intel Xeon).", "r²SCAN+rVV10 single points of the layers, together and alone, in VASP (6 atoms): 367 s on 8 vCPUs (AMD EPYC)."]}